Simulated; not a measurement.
{"formula": "Ba3NbO6", "space_group": "P1", "property": "effective masses", "method": {"name": "r²SCAN without spin–orbit coupling or phonons, as the bare bands' conductivity masses, averaged over each edge's carriers at 300 K", "program": "The DFT code and BoltzTraP2 26.3.1", "known_error": "We have no test on magnets or on bands as narrow as its electrons' and holes', whose masses depend strongly on the functional, and whose real carriers often hop as small polarons."}, "notes": ["A carrier's mass is the harmonic mean over directions.", "The distance to the next band is the least at one k-point, among the states within 0.1 eV of the edge.", "A density-of-states mass is that of one band with both spins which would hold as many carriers.", "The moments are held in their order, which a real crystal may have lost at 300 K. Another order, even of nearly the same energy, can halve or double a heavy mass.", "Coordinates of k are in the reciprocal axes of the conventional cell.", "The remaining notes are on the crystal's structure and ground state.", "Where the moments lie on non-metals, the gap in r²SCAN can be far narrower than a hybrid functional's.", "r²SCAN can choose the wrong magnetic order, or give one to a crystal that really has none."], "caution": "Some of these results are doubtful; see the notes after them.", "values": {"electron_mass_mₑ": 8.3, "electron_masses_by_direction_mₑ": {"at 35° from the normal to the ab plane": 3.4, "at 37° from c": 29, "at 15° from a": 32}, "electron_density_of_states_mass_mₑ": 7.7, "effective_density_of_conduction_states_at_300_K_per_cm3": 5.3e+20, "conduction_bottom_at": "zone-boundary point k = (0.5, 0, 0)", "distance_to_the_next_conduction_band_of_its_spin_eV": 2.84, "distance_to_the_conduction_bottom_of_the_other_spin_eV": 2.8, "hole_mass_mₑ": 4.3, "hole_masses_by_direction_mₑ": {"at 29° from c": 2.4, "at 26° from the normal to the bc plane": 5.7, "at 13° from b": 8.4}, "hole_density_of_states_mass_mₑ": 5.5, "effective_density_of_valence_states_at_300_K_per_cm3": 3.2e+20, "valence_top_at": "near k = (−0.01, 0.18, 0.53)", "distance_to_the_next_valence_band_of_its_spin_eV": 0.05, "distance_to_the_valence_top_of_the_other_spin_eV": 0.08}, "structure": {"cell": {"a": 6.105, "b": 6.125, "c": 6.422, "alpha": 61.35, "beta": 61.5, "gamma": 61.22}, "sites": [["Ba", "1a", 0, 0, 0], ["Ba", "1a", 0.2155, 0.2688, 0.2811], ["Ba", "1a", 0.4578, 0.5027, 0.5597], ["Nb", "1a", 0.7297, 0.7628, 0.754], ["O", "1a", 0.4335, 0.9141, 0.6162], ["O", "1a", 0.4518, 0.6162, 0.1041], ["O", "1a", 0.5121, 0.0171, 0.9593], ["O", "1a", 0.8624, 0.4571, 0.6536], ["O", "1a", 0.9048, -0.0029, 0.4729], ["O", "1a", 0.9976, 0.594, 0.9234]], "relaxed_in": "r²SCAN", "starting_structure": "a calculated one from the Alexandria database"}, "ground_state": {"method": "r²SCAN", "program": "dft", "energy_above_hull_meV_per_atom": 93, "magnetic_order": "ferromagnetic", "kind_of_order_is_decided_in_this_method": false}, "notes_on_the_results": {"notes": ["HSE06 puts the conduction bottom near k = (0.24, 0.49, 0.43), so the electrons' masses may differ from these.", "The gap of these bands, 1.14 eV, is well under HSE06's, 2.39, so their edges may be other states than the real ones, or have other shapes.", "The remaining notes are on the crystal's structure and ground state.", "The magnetic order is undecided, since the lowest states are too close to rank with confidence.", "The gap depends on the order: in r²SCAN and on the same k-points, another state, with opposed spins and no net moment, has a gap that is 0.05 eV wider."]}, "run_times": {"this_property": ["r²SCAN single point with band energies, 6 runs (10 atoms, 210 k-points, spin-polarised): from 18 s (bands at 2 k-points) to 41 s (bands at 320 k-points) on 16 vCPUs (AMD EPYC), summing to 3.0 min.", "BoltzTraP2, band interpolation and Boltzmann transport (10 atoms, 8 bands, 697 irreducible k-points): 18 s on 4 vCPUs (AMD EPYC).", "Together these used 49 vCPU-minutes."]}}